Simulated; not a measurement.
{"formula": "K3Ta2AsSe11", "space_group": "Cc", "property": "relaxed structure and ground state", "method": {"name": "r²SCANh", "program": "dft", "in_general": "The crystal is relaxed with density functional theory in a plane-wave PAW code, using r²SCANh, a hybrid of r²SCAN with a tenth of exact exchange, with spin. DFT starts from a learned potential's guess (PET-MAD or PET-OMat) where that lies near the starting structure, and from the starting structure too where the guess goes far. A few collinear magnetic orders are tried wherever a moment survives, and the relaxation keeps the starting symmetry unless such an order lowers it. All this is at 0 K, for perfectly ordered crystals, without zero-point energy, spin–orbit coupling, a Hubbard U or long-range dispersion forces. Here r²SCAN relaxes each crystal first and searches its magnetic orders. r²SCANh then relaxes it again on a coarser k-mesh, and its energy is corrected to the usual mesh by the change that r²SCAN shows between the two. That leaves an error of about 2 meV per atom in an insulator, and up to 20 in a metal. Where both functionals give a crystal no moments and a gap of over 0.15 eV, and r²SCAN shows that the coarser mesh displaces its structure, that is corrected in the same way."}, "structure": {"cell": {"a": 15.043, "b": 13.19, "c": 10.055, "beta": 100.08}, "sites": [["K", "4a", 0, 0.0666, 0], ["K", "4a", 0.1169, 0.4151, 0.7571], ["K", "4a", 0.2445, 0.0731, 0.6602], ["Ta", "4a", 0.1994, 0.2283, 0.2748], ["Ta", "4a", 0.3854, 0.2924, 0.0919], ["As", "4a", 0.4617, 0.151, 0.8243], ["Se", "4a", 0.0364, 0.1685, 0.6785], ["Se", "4a", 0.0898, 0.3062, 0.0749], ["Se", "4a", 0.1178, 0.3477, 0.4259], ["Se", "4a", 0.1306, 0.0777, 0.33], ["Se", "4a", 0.2062, 0.2016, 0.0186], ["Se", "4a", 0.3001, 0.46, 0.0271], ["Se", "4a", 0.3066, 0.4043, 0.2495], ["Se", "4a", 0.3292, 0.2506, 0.4824], ["Se", "4a", 0.368, 0.1606, 0.2983], ["Se", "4a", 0.3951, 0.3131, 0.836], ["Se", "4a", 0.4004, 0.0973, 0.0203]], "relaxed_in": "r²SCANh", "starting_structure": "a measured one from the Crystallography Open Database", "before_relaxation": {"space_group": "Cc", "cell": {"a": 14.924, "b": 12.938, "c": 9.943, "beta": 100.32}, "sites": [["K", "4a", 0, 0.0675, 0], ["K", "4a", 0.1196, 0.4193, 0.7515], ["K", "4a", 0.2468, 0.0768, 0.6657], ["Ta", "4a", 0.2014, 0.2274, 0.272], ["Ta", "4a", 0.3861, 0.2904, 0.0871], ["As", "4a", 0.4651, 0.1494, 0.818], ["Se", "4a", 0.0383, 0.1704, 0.6733], ["Se", "4a", 0.0902, 0.3098, 0.0718], ["Se", "4a", 0.1208, 0.3481, 0.4265], ["Se", "4a", 0.1297, 0.0765, 0.3289], ["Se", "4a", 0.2062, 0.2015, 0.0126], ["Se", "4a", 0.3006, 0.4625, 0.0241], ["Se", "4a", 0.3089, 0.4046, 0.2488], ["Se", "4a", 0.3337, 0.2471, 0.4821], ["Se", "4a", 0.3703, 0.1554, 0.2944], ["Se", "4a", 0.3952, 0.3136, 0.828], ["Se", "4a", 0.4006, 0.0925, 0.0125]]}}, "values": {"volume_Å3_per_atom": 28.89, "density_g_per_cm3": 4.81, "formation_energy_eV_per_atom": -0.877, "band_gap_eV": 2.06, "least_direct_gap_eV": 2.11, "magnetic_order": "none"}, "measured": ["Measured at an unlisted temperature: a = 14.924 Å, b = 12.938 Å, c = 9.943 Å and β = 100.32° (Do and Kanatzidis, Journal of Alloys and Compounds 381, 41, 2004; COD 1536479). The relaxed volume is 4.0% larger. In the measured cell, the relaxed fractional coordinates put every atom within 0.10 Å of its measured place."], "notes_on_the_results": {"notes": ["Relaxed K₃Ta₂AsSe₁₁: space group Cc, 34 atoms in the primitive cell, 28.89 Å³ per atom, 4.81 g/cm³", "Neighbours: K1 has 10 Se at 3.37 to 3.93 Å [1 more Se at 4.28 Å]. K2 has 10 Se at 3.45 to 4.10 Å and 1 As at 4.02 Å [2 more Se at 4.23 to 4.34 Å]. K3 has 10 Se at 3.29 to 4.11 Å and 1 As at 3.54 Å [2 more Se at 4.51 to 4.55 Å]. Ta1 has 7 Se at 2.35 to 2.86 Å [distorted TaSe₇ pentagonal bipyramid]. Ta2 has 7 Se at 2.34 to 2.92 Å [distorted TaSe₇ pentagonal bipyramid]. As has 3 Se (1 at 2.37, 1 at 2.39 and 1 at 2.42 Å) and 2 K at 3.54 and 4.02 Å. Se1 and Se4 have 1 Ta at 2.34 to 2.35 Å and 4 K at 3.29 to 3.63 Å. Se2 has 1 Se at 2.37 Å, 1 Ta at 2.58 Å (Se–Se–Ta 64°) and 3 K (1 at 3.47, 1 at 3.59 and 1 at 4.10 Å). Se3 has 1 As at 2.39 Å, 1 Ta at 2.64 Å (As–Se–Ta 106°) and 2 K at 3.45 and 3.56 Å. Se5 has 1 Se at 2.37 Å, 2 Ta at 2.62 and 2.92 Å and 4 K at 3.55 to 4.11 Å. Se6 and Se8 have 1 Se at 2.34 to 2.36 Å, 1 Ta at 2.58 to 2.61 Å (Se–Se–Ta 64°) and 2 K at 3.33 to 3.56 Å. Se7 and Se9 have 1 Se at 2.34 to 2.36 Å, 2 Ta at 2.60 to 2.86 Å and 2 K at 3.52 to 3.97 Å. Se10 has 1 As at 2.37 Å, 1 Ta at 2.62 Å (As–Se–Ta 93°) and 1 K at 3.93 Å. Se11 has 1 As at 2.42 Å, 1 Ta at 2.69 Å (As–Se–Ta 90°) and 3 K (1 at 3.69, 1 at 3.70 and 1 at 3.97 Å). The shortest Ta–Ta distance is 3.71 Å.", "Formation energy: −0.877 eV per atom, from bcc K (space group Im-3m), bcc Ta (space group Im-3m), grey As (space group R-3m) and trigonal Se (space group P3_121).", "Magnetism: no moments.", "r²SCAN had relaxed the crystal to 28.92 Å³ per atom.", "Band gap (r²SCANh): 2.06 eV, indirect, from the zone-boundary point k = (1, 0, 0) to a point near k = (0.89, 0, −0.58). At their nearest, the two edges' k-points lie 0.26 Å⁻¹ apart. The least direct gap is 2.11 eV, at a point near k = (0.7, 0, −0.58). On this structure r²SCAN's gap is 1.53 eV, from a point near k = (0, 0.67, 0) to a point near k = (0.89, 0, −0.58), and its least direct gap is 1.58 eV. Here k is in the reciprocal axes of the conventional cell."]}, "run_times": {"this_calculation": ["The learned potential PET-MAD, first guess at the structure, which DFT may not use (34 atoms): 11 s on 4 vCPUs (Intel Xeon).", "r²SCAN single point, 3 runs (34 atoms): from 27 s (12 k-points, spin-polarised) to 50 s (45 k-points) on 16 vCPUs (Intel Xeon), summing to 1.9 min.", "r²SCAN single point (34 atoms, 9 k-points): 43 s on 4 vCPUs (Intel Xeon).", "r²SCAN relaxation (34 atoms, 12 k-points, 8 steps): 48 s on 16 vCPUs (Intel Xeon).", "r²SCANh relaxation (34 atoms, 9 k-points, 8 steps): 1.7 min on 32 vCPUs (AMD EPYC).", "r²SCAN single point with band energies, 3 runs (34 atoms, 12 k-points): from 77 s (bands at 44 k-points) to 1.9 min (bands at 60 k-points) on 16 vCPUs (Intel Xeon), summing to 4.4 min.", "r²SCANh single point with band energies (34 atoms, 8 k-points, bands at 4 k-points): 2.0 min on 32 vCPUs (AMD EPYC).", "Together these used 3.9 vCPU-hours."]}}